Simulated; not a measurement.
{"film": "amorphous Ge₂As₃Se₅", "guest": "Al", "method": "Plane-wave PAW DFT in our DFT code, at Γ, in fixed periodic cells with one added atom of the guest. Many starts were proposed by a learned potential, and r²SCAN found every structure here, with a cutoff of 330 eV, coarse grids and a held total spin. Energies are single points at those structures, with a free spin and the program's search for lower electronic states, in r²SCAN, r²SCAN+rVV10 and PBEsol at 570 eV, and in HSE06 and DD-PBE0 at 510 eV. (The cutoffs are smooth, and the program's warnings quote their upper ends, 10% higher.) Another method may prefer another site, spin or path than r²SCAN's. DD-PBE0 is PBE0 with 1/ε∞ of exact exchange, here 0.14. A full shell with a wide gap was tested for a magnetic state only in r²SCAN. There is no spin–orbit coupling, and no thermal or zero-point term. A cell's highest filled and lowest empty Kohn–Sham levels are given where they lie at the guest, shifted for its images, which can put them outside the gap.", "cells": "The film is modelled by 6 periodic cells, with no surface, which were chosen from 10 for a low energy and a wide gap. First a learned NEP potential quenched them from the melt at a median rate of about 0.5 K/ps under 0.3 GPa, and the learned PET-MAD-S 1.6 annealed those. r²SCAN, in an earlier build of our DFT code, then aged each by keeping whichever of over 100 local disturbances lowered it, and r²SCAN+rVV10 relaxed it to zero stress. This record uses 2 of them.", "check_against_measurements": "We found no measured energy of solution or charge level to check these against. In As₂Se₃, cells with Cu, Ag or Au are stablest at −1 at mid-gap, while tracers of all three drift as about +1 in the real glass. In HSE06, +1 lies under 0.1 eV higher (4% of the gap or less). The guest's Bader charge is nearly the same at both, so the glass holds the two further electrons. Ten ions' bonds in silica, two silicate glasses and As₂Se₃ were a mean of 3.7% from those in X-ray absorption, and mostly too long, which missed our mark of 3%. The measured ions have compensating charges nearby, which these lack, and six are in a glass of another composition.", "known_errors": "Cells scatter by a median 0.14 eV, and in 10 trials another seed's first search moved the stablest energy by a mean of 0.15 eV (each about 6% of a typical one), and at worst by 0.65 eV. In cells four times as large, 9 energies at charge +1 moved by a mean of 0.02 eV (about 1%), 16 at +2 by 0.10 eV (2%), and 10 at higher charges by 0.25 eV (5%), and at worst by 0.53 eV. About a tenth of charged sites have a potential that is centred away from the guest, and can be further off. VASP's r²SCAN, at the same structures, differed from 21 energies of solution by a mean of 0.04 eV (1.5%). A search twice as hard found a site over 0.1 eV lower for 16 of 81 charges, and ended that much higher for 3. Real films have rarer and deeper sites, and other defects, than a few small cells do, and their density may differ.", "film_alone": {"atoms_in_a_cell": {"As": 30, "Ge": 20, "Se": 50}, "density_g_per_cm3": 4.48, "r²SCAN_permittivity_at_Γ_as_a_median_of_three_cells": {"static": 9.21, "optical": 6.99}, "gap_at_Γ_eV": {"r²SCAN": 1.32, "r²SCAN+rVV10": 1.31, "PBEsol": 1.06, "HSE06": 1.78, "DD-PBE0": 1.85}, "flaws_summed_over_these_cells": {"As with 4 bonds": 1, "Ge with 3 bonds": 2, "Ge with 2 bonds": 2, "Se with 3 bonds": 3, "Se with 1 bonds": 2}}, "definitions": "An energy of solution is that of moving one atom from its own crystal (fcc Al, relaxed in each semilocal method on a dense mesh), or from the vacuum, to the lowest site found in a cell. Any electrons go to or from the middle of that method's gap. A real contact sets another Fermi level, and each eV higher adds the charge × 1 eV, so a negative energy needn't mean that the metal dissolves. A charge is the whole cell's, and needn't be the guest's oxidation state. Its images are corrected by Kumagai and Oba's scheme. Charges from 0 to +3 were tried. A learned potential relaxed over 100 starts in a cell, in its voids and its bonds, and at each charge r²SCAN relaxed the lowest few and some others. The guest replaces no atom, so a slow reaction with the film could end lower. A charge has values only if r²SCAN leaves no loose electron, hole or spin in the film in at least half of the cells, though the film's own bonds may take up or give a pair of electrons. A level under 0 or over the gap lies in a band. Two of the film's atoms count as bonded up to 0.33 Å over their covalent radii's sum, unless both are Si, Ge, B or P and they share two or more N, O or C neighbours. A bond is listed as broken or made only if their distance also changes by over 0.5 Å, and a metal's contacts with metals, Si or Ge aren't listed.", "stablest_charge_at_mid-gap": {"r²SCAN": "+1", "r²SCAN+rVV10": "+1", "PBEsol": "+1", "HSE06": "+1", "DD-PBE0": "+1"}, "its_mean_energy_of_solution_eV": {"from_its_crystal": {"r²SCAN": -1.02, "r²SCAN+rVV10": -1.1, "PBEsol": -1.14}, "from_the_free_atom": {"r²SCAN": -4.61, "r²SCAN+rVV10": -4.83, "PBEsol": -4.95, "HSE06": -4.57, "DD-PBE0": -4.43}}, "references'_moments_μB": {"the_free_atom": 1.0}, "mean_charge_levels_over_the_valence_edge_eV": {"r²SCAN": {"+3/+1": -0.14}, "r²SCAN+rVV10": {"+3/+1": -0.15}, "PBEsol": {"+3/+1": -0.25}, "HSE06": {"+3/+1": 0.08}, "DD-PBE0": {"+3/+1": 0.13}}, "methods_agree_on": {"the_stablest_charge": true, "the_sign_from_its_crystal": true, "the_sign_from_the_free_atom": true}, "by_charge": {"+1": {"mean_from_its_crystal_eV": {"r²SCAN": -1.02, "r²SCAN+rVV10": -1.1, "PBEsol": -1.14}, "mean_from_the_free_atom_eV": {"r²SCAN": -4.61, "r²SCAN+rVV10": -4.83, "PBEsol": -4.95, "HSE06": -4.57, "DD-PBE0": -4.43}, "r²SCAN_lowest_sites": {"cell 1": {"from_its_crystal_eV": -1.05, "charge_correction_in_that_eV": 0.15, "film's_bonds_changed": {"broken": {"As–Se": 1, "As–As": 1, "Ge–Se": 2}, "made": {"As–Ge": 1, "As–Se": 1, "Ge–Se": 2}}, "neighbours_Å": "Se 2.39, Se 2.51, Se 2.51, Ge 2.54, Se 2.75", "guest's_Bader_charge_e": 2.15, "cell's_moment_μB": 0, "atoms_within_3.6_Å_of_the_guest_xyz": "Se 1.06 2.14 -0.08; Se -1.51 0.83 1.82; Se -1.89 0.00 -1.65; Ge 1.13 -1.95 1.17; Se 1.38 -1.09 -2.12; Ge -3.26 0.53 0.33"}, "cell 2": {"from_its_crystal_eV": -0.99, "charge_correction_in_that_eV": 0.15, "film's_bonds_changed": {"broken": {"As–Se": 2, "As–As": 1, "Ge–Se": 3}, "made": {"As–Se": 3, "As–Ge": 1, "Ge–Ge": 1}}, "neighbours_Å": "Se 2.37, Se 2.42, Se 2.53, Se 2.58, As 2.76", "guest's_Bader_charge_e": 2.17, "cell's_moment_μB": 0, "atoms_within_3.6_Å_of_the_guest_xyz": "Se -1.89 -1.29 0.63; Se 0.40 2.39 -0.06; Se 1.67 -1.74 -0.78; Se 0.68 -0.37 2.46; As -0.88 0.17 -2.61; As -1.35 0.82 3.01"}}}, "+3": {"mean_from_its_crystal_eV": {"r²SCAN": 0.58, "r²SCAN+rVV10": 0.5, "PBEsol": 0.42}, "mean_from_the_free_atom_eV": {"r²SCAN": -3.01, "r²SCAN+rVV10": -3.23, "PBEsol": -3.39, "HSE06": -2.96, "DD-PBE0": -2.84}, "r²SCAN_lowest_sites": {"cell 1": {"from_its_crystal_eV": 0.41, "charge_correction_in_that_eV": 1.1, "film's_bonds_changed": {"broken": {"As–Se": 1, "Ge–Se": 1}, "made": {"As–Se": 1, "Ge–Se": 1}}, "neighbours_Å": "Se 2.48, Ge 2.60, Se 2.60, Se 2.62, Se 2.65, Se 2.74", "guest's_Bader_charge_e": 2.1, "cell's_moment_μB": 0, "atoms_within_3.6_Å_of_the_guest_xyz": "Se -2.19 -1.06 0.46; Ge 1.97 1.65 0.39; Se 0.82 -0.87 -2.31; Se -0.57 0.73 2.45; Se -1.17 2.06 -1.20; Se 1.53 -2.14 0.77; Ge -0.20 1.11 -3.24; Ge -1.25 -1.66 2.79"}, "cell 2": {"from_its_crystal_eV": 0.74, "charge_correction_in_that_eV": 1.13, "film's_bonds_changed": {"broken": {"As–As": 1, "As–Se": 1, "Ge–Se": 2}, "made": {"As–Se": 1, "As–Ge": 1, "Ge–Se": 1}}, "neighbours_Å": "Se 2.31, Se 2.40, Ge 2.46, Se 2.48", "guest's_Bader_charge_e": 2.17, "cell's_moment_μB": 0, "atoms_within_3.6_Å_of_the_guest_xyz": "Se -1.52 0.43 -1.69; Se -0.52 1.75 1.57; Ge 2.32 0.03 -0.82; Se -0.39 -1.89 1.56; As -3.04 0.68 0.13; Ge -0.39 0.03 3.15; As -2.84 -1.68 1.27"}}}}, "charges_with_no_value": {"0": "In r²SCAN much of the spin lies in the film, away from the guest, in most or all of the cells.", "+2": "In r²SCAN a hole lies in the film, or in a new bond between its anions, in most or all of the cells."}, "doubts": ["Some of these results are doubtful; see the notes after them."], "notes_on_the_results": {"doubts": ["At charge +1 in cell 1, the guest binds to or undoes a flaw of the cell's own (As with 4 bonds, Ge with 2 bonds, Se with 1 bonds), which may hold some of the charge, and may be rarer in a real film.", "At charge +1 in cell 2, the guest binds to or undoes a flaw of the cell's own (Ge with 3 bonds, Se with 1 bonds, Se with 3 bonds), which may hold some of the charge, and may be rarer in a real film.", "At charge +3 in cell 1, the guest binds to or undoes a flaw of the cell's own (Ge with 2 bonds, Ge with 3 bonds, Se with 3 bonds), which may hold some of the charge, and may be rarer in a real film.", "At charge +3 in cell 2, the guest binds to or undoes a flaw of the cell's own (Ge with 3 bonds, Se with 1 bonds), which may hold some of the charge, and may be rarer in a real film."]}, "run_times": ["the guest's starting places, by geometry alone, 2 runs: 7 to 9 s each on 4 vCPUs (AMD EPYC 9755).", "relaxations with a learned potential, and not DFT, 16 runs (101 atoms): 2 to 20 s each on one shared H100.", "relaxations at each charge, in r²SCAN at the searches' cutoff, in our DFT code, 2 runs (101 atoms): 94 s each on one H100.", "single points in r²SCAN, then r²SCAN+rVV10, then PBEsol, with the search for lower states, in our DFT code, 6 runs (100 to 101 atoms): 223 to 940 s each on 8 vCPUs (AMD EPYC, AMD EPYC 9755, Intel Xeon).", "single points in HSE06, then DD-PBE0, with the search for lower states, in our DFT code, 2 runs (100 atoms): 1,172 to 3,849 s each on 16 vCPUs (AMD EPYC, Intel Xeon).", "single points in HSE06, then DD-PBE0, with the search for lower states, in our DFT code, 4 runs (101 atoms): 44 to 70 s each on one H100.", "relaxations of the film with the guest taken out, in r²SCAN at the searches' cutoff, in our DFT code, 2 runs (100 atoms): 680 to 873 s each on 4 vCPUs (AMD EPYC 9755).", "single points in r²SCAN, with the search for lower states, in our DFT code, 2 runs (100 atoms): 156 to 189 s each on 8 vCPUs (AMD EPYC 9755).", "relaxations at each charge, in r²SCAN at the searches' cutoff, in our DFT code (101 atoms): 316 s on 4 vCPUs (AMD EPYC 9755).", "the free atom in r²SCAN, in our DFT code (1 atoms): 227 s on 8 vCPUs (AMD EPYC).", "the free atom in r²SCAN+rVV10, in our DFT code (1 atoms): 298 s on 8 vCPUs (AMD EPYC).", "the free atom in PBEsol, in our DFT code (1 atoms): 52 s on 8 vCPUs (AMD EPYC).", "the free atom in HSE06, in our DFT code (1 atoms): 107 s on 8 vCPUs (AMD EPYC).", "the free atom in DD-PBE0, in our DFT code (1 atoms): 403 s on 8 vCPUs (AMD EPYC 9755).", "the guest's own crystal, relaxed in r²SCAN, in our DFT code (1 atoms): 9 s on 8 vCPUs (AMD EPYC).", "the guest's own crystal, relaxed in r²SCAN+rVV10, in our DFT code (1 atoms): 8 s on 8 vCPUs (AMD EPYC).", "the guest's own crystal, relaxed in PBEsol, in our DFT code (1 atoms): 6 s on 8 vCPUs (AMD EPYC)."]}